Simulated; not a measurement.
{"formula": "Ag3SbSe4", "space_group": "Pmn2_1", "property": "point defect", "of": {"defect": "interstitial Sb"}, "method": {"name": "r²SCAN+rVV10 supercell at one k-point, searched from several starting structures in PBEsol, corrected for its size, and set against HSE06's band edges", "program": "VASP 6.6.1, with our DFT code for the band edges and the permittivity, and pydefect 0.10.1 for the correction"}, "notes": ["Charges from +3 to +1 were calculated, in a supercell of 48 atoms whose images lie 10.2 Å apart. There, at one mean-value k-point, away from Γ, VASP relaxed eleven defect structures with PBEsol, and then, with r²SCAN+rVV10, the best at each charge that the defect held. A relaxation stops, often at its first step in the second functional, once it is predicted to gain under 4 meV more in the first or 8 meV in the second, and that gain is counted. One that runs out of steps may have up to 50 meV left. The size correction (after Kumagai and Oba) uses a static permittivity of 11.6 to 12.3 by axis, from our DFT code's perturbation theory with r²SCAN. That functional gives this crystal a direct gap of only 0.37 eV, so the permittivity is a rough one, from a coarse k-mesh that avoids the points of high symmetry.", "Only its likeliest places were calculated, so a lower one may have been missed.", "The remaining notes are on the crystal's structure and ground state.", "r²SCAN+rVV10 puts Cu's and Ag's filled d levels too high, so such a compound's gap is typically 0.6 to 1.1 eV too narrow, and can close."], "caution": "Some of these results are doubtful; see the notes after them.", "values": {"stable_charges": null, "transition_levels": null, "formation_energy_with_fermi_level_at_valence_band_top_eV": null, "formation_energy_with_fermi_level_in_mid_gap_eV": null}, "structure": {"cell": {"a": 8.137, "b": 7.531, "c": 6.805}, "sites": [["Ag", "2a", 0, 0.1641, 0], ["Ag", "4b", 0.203, 0.2804, 0.3669], ["Sb", "2a", 0, 0.8039, 0.3981], ["Se", "2a", 0, 0.0964, 0.5783], ["Se", "2a", 0, 0.8192, 0.0285], ["Se", "4b", 0.2454, 0.6238, 0.5025]], "relaxed_in": "r²SCAN+rVV10", "starting_structure": "a guess, made by putting other elements into another crystal's structure, and relaxing or resizing it with learned potentials"}, "ground_state": {"method": "r²SCAN+rVV10", "program": "our DFT code", "energy_above_hull_meV_per_atom": 46, "magnetic_order": "none"}, "notes_on_the_results": {"notes": ["The band edges are HSE06's, by our DFT code, 0.9 eV apart. Aligned by the mean electrostatic potential, HSE06's valence-band top lies 0.34 eV below r²SCAN+rVV10's, and its conduction-band bottom 0.21 eV above r²SCAN+rVV10's, whose gap is 0.32 eV with the supercell's settings. These values leave out spin–orbit coupling, which hardly changes the ground state's gap. Unless it is said below, a deep level stays put while those edges move, so its depth changes by that edge's shift.", "The defect's levels aren't settled, since at a charge of +3, +2 and +1 the whole cell rearranged. Started from the same rearrangement, the perfect supercell gains nothing that matters in PBEsol, so the rearrangement is the defect's own, and reaches too far for this cell.", "These further numbers aren't settled. States at a charge of +3, +2 and +1 aren't counted, since the whole cell rearranged. If they are counted, then by r²SCAN+rVV10's own states, at +3, +2 and +1, the charge is +1 throughout the gap, the uncounted state at a charge of +3 misses being stable by 0.08 eV and the uncounted state at a charge of +2 misses being stable by 0.50 eV. A carrier in a wide orbital is counted from its band edge there, and moves with it from r²SCAN to HSE06. The energy of so spread a hole depends on the cell. At its one k-point, the perfect crystal's highest filled level lies 0.21 eV below the valence-band top. The formation energy in mid-gap is then 1.12 eV, under the conditions of growth that favour the defect most.", "The test by which the rearrangement is called the defect's own counts from a perfect supercell that had already rearranged with no defect. By PBEsol, that cell's atoms had moved by 0.26 Å in the root mean square, and it had fallen by 0.39 eV (8 meV per atom). So at the search's rough settings the crystal itself isn't stable, and the rearrangement may not be the defect's own.", "The remaining notes are on the crystal's structure and ground state.", "The crystal's relaxation moved far from the starting structure.", "The ground state's band edges weren't searched for again with spin–orbit coupling, so its gap with that may be too wide."], "on_the_method": {"known_error": "This sort of defect wasn't checked systematically, but donors' levels deeper than 0.1 eV were 0.4 eV from measured ones on average, and anion vacancies' 0.6 eV; formation energies were 0.5 eV off for Schottky and Frenkel pairs, nearly all in halides, and a like calculation of neutral oxygen vacancies was 0.8 eV off."}}, "run_times": {"this_property": ["Our DFT code, r²SCAN single point, 2 runs (16 atoms): 21 s (24 k-points) and 41 s (96 k-points) on 4 vCPUs (AMD EPYC).", "Our DFT code, r²SCAN single point with band energies (16 atoms, 54 k-points, bands at 63 k-points): 28 s on 16 vCPUs (AMD EPYC).", "Our DFT code, r²SCAN single point with band energies, 2 runs (16 atoms, 54 k-points): 34 s (bands at 9 k-points) and 35 s (bands at 7 k-points) on 4 vCPUs (AMD EPYC).", "Our DFT code, HSE06 single point with band energies (16 atoms, 36 k-points, bands at 2 k-points): 5.0 min on 16 vCPUs (AMD EPYC).", "Our DFT code, HSE06 single point (16 atoms, 36 k-points): 5.2 min on 16 vCPUs (AMD EPYC).", "Our DFT code, r²SCAN single point with band energies (16 atoms, 54 k-points, bands at 4 k-points): 24 s on 4 vCPUs (AMD EPYC).", "Our DFT code, r²SCAN DFPT permittivity and Born charges with their ground state (16 atoms, 24 k-points): 6.6 min on 16 vCPUs (AMD EPYC).", "Our DFT code, r²SCAN DFPT Γ-point phonons with their ground state (16 atoms, 24 k-points): 52 min on 16 vCPUs (AMD EPYC).", "pydefect, finite-size charge corrections, 15 runs: 2 to 3 s each on 4 vCPUs, summing to 40 s.", "Its runs, timed or not, include those on the perfect crystal, and any on an element, but not those behind its hull of competing phases."]}}